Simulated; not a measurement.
{"series": "Core levels after adsorption of ZrCp(NMe2)3 on bare silicides and aluminides", "what_changes": "the compound", "about": "These values are gathered from the members' own records, and the series may have further members that aren't given here. A pair of members is compared in the methods that have both. The methods disagree on it if two put it in opposite orders, each by more than any stated margin, and it's otherwise too close to tell if one is within that margin. Signs are counted likewise. A percentage is null where the mean size is within the margin. Agreement between methods doesn't show that they're right.", "quantities": [{"quantity": "Zr 3d5/2 binding energy from the Fermi level, in eV", "methods_and_checks": ["Plane-wave PAW DFT in VASP 6.6.1, as the difference of total energies with and without a core hole, corrected on a surface for the hole's periodic images. Each functional takes the same structure, which r²SCAN+rVV10 in our DFT code relaxed, mostly from a learned potential's proposal. Each element's binding energies are tied to one measured line, so the functionals' agreement on their size shows little, and it's their changes between members that test them. The runs have a frozen core, and on our test molecules r²SCAN's 2p shifts of Al, Si, P and S were on average 6 to 7% larger than all-electron PySCF's, by up to 0.6 eV, and some metals' were off by as large a share or more. A small shift whose initial- and final-state parts nearly cancel can be off by a larger one. A member with unlike atoms of an element gives the sort that its note names. Unless the quantity names an element, that atom can be of another element from one member to the next, as the one that binds comes first. Outside metals each face has its own zero, its vacuum level, so a change of binding energy between faces includes that of their potentials, and spectra wouldn't show it as it stands. Members can differ in their site and coverage, and their own records have the known errors."], "members": [{"member": "bare C54-TiSi₂(001)", "note": "3d5/2 of Zr in ZrCp(NMe2)3, bonded to 3 N and 5 C, and to Si of the surface; its sort is unchecked against measurements", "r²SCAN": 181.06, "RPBE": 180.89, "PBEsol": 180.83}, {"member": "bare CoSi₂(111), ending in a Si–Co–Si trilayer", "note": "3d5/2 of Zr in ZrCp(NMe2)3, bonded to 3 N and C, and to 3 Co of the surface; its own record has a doubt; its sort is unchecked against measurements", "r²SCAN": 180.53, "RPBE": 180.41, "PBEsol": 180.36}, {"member": "bare NiSi(010), in the setting Pnma, whose b is the shortest axis", "note": "3d5/2 of Zr in ZrCp(NMe2)3, bonded to 3 N and 5 C, and to Si and Ni of the surface; its own record has a doubt; its sort is unchecked against measurements", "r²SCAN": 180.88, "RPBE": 180.72, "PBEsol": 180.64}, {"member": "bare RuAl(110)", "note": "3d5/2 of Zr in ZrCp(NMe2)3, bonded to 3 N and 5 C; its own record has a doubt; its sort is unchecked against measurements", "r²SCAN": 180.36, "RPBE": 180.24, "PBEsol": 180.15}], "agreement": {"margin": 0.1, "all methods": {"on_each_member's_sign": {"agree": 4, "disagree": 0}, "on_each_pair's_order": {"agree": 6, "disagree": 0}}, "RPBE against r²SCAN": {"on_each_member's_sign": {"agree": 4, "disagree": 0}, "on_each_pair's_order": {"agree": 6, "disagree": 0}, "mean_difference": -0.143, "mean_absolute_difference_as_percent_of_the_mean_size": 0.1, "mean_absolute_difference_in_changes_between_members_as_percent_of_their_mean_size": 7.8}, "PBEsol against r²SCAN": {"on_each_member's_sign": {"agree": 4, "disagree": 0}, "on_each_pair's_order": {"agree": 6, "disagree": 0}, "mean_difference": -0.212, "mean_absolute_difference_as_percent_of_the_mean_size": 0.1, "mean_absolute_difference_in_changes_between_members_as_percent_of_their_mean_size": 9.4}}}, {"quantity": "shift from free ZrCp(NMe2)3's Zr bonded to 3 N and 5 C, in eV", "methods_and_checks": ["Plane-wave PAW DFT in VASP 6.6.1, as the difference of total energies with and without a core hole, corrected on a surface for the hole's periodic images. Each functional takes the same structure, which r²SCAN+rVV10 in our DFT code relaxed, mostly from a learned potential's proposal. Each element's binding energies are tied to one measured line, so the functionals' agreement on their size shows little, and it's their changes between members that test them. The runs have a frozen core, and on our test molecules r²SCAN's 2p shifts of Al, Si, P and S were on average 6 to 7% larger than all-electron PySCF's, by up to 0.6 eV, and some metals' were off by as large a share or more. A small shift whose initial- and final-state parts nearly cancel can be off by a larger one. A member with unlike atoms of an element gives the sort that its note names. Unless the quantity names an element, that atom can be of another element from one member to the next, as the one that binds comes first. Outside metals each face has its own zero, its vacuum level, so a change of binding energy between faces includes that of their potentials, and spectra wouldn't show it as it stands. Members can differ in their site and coverage, and their own records have the known errors."], "members": [{"member": "bare C54-TiSi₂(001)", "note": "3d5/2 of Zr in ZrCp(NMe2)3, bonded to 3 N and 5 C, and to Si of the surface; counted from free ZrCp(NMe2)3's Zr bonded to 3 N and 5 C; its sort is unchecked against measurements", "r²SCAN": -0.64, "RPBE": -0.7, "PBEsol": -0.52}, {"member": "bare CoSi₂(111), ending in a Si–Co–Si trilayer", "note": "3d5/2 of Zr in ZrCp(NMe2)3, bonded to 3 N and C, and to 3 Co of the surface; counted from free ZrCp(NMe2)3's Zr bonded to 3 N and 5 C; its own record has a doubt; its sort is unchecked against measurements", "r²SCAN": 0.36, "RPBE": 0.21}, {"member": "bare NiSi(010), in the setting Pnma, whose b is the shortest axis", "note": "3d5/2 of Zr in ZrCp(NMe2)3, bonded to 3 N and 5 C, and to Si and Ni of the surface; counted from free ZrCp(NMe2)3's Zr bonded to 3 N and 5 C; its own record has a doubt; its sort is unchecked against measurements", "r²SCAN": 0.14, "RPBE": 0.0, "PBEsol": 0.18}, {"member": "bare RuAl(110)", "note": "3d5/2 of Zr in ZrCp(NMe2)3, bonded to 3 N and 5 C; counted from free ZrCp(NMe2)3's Zr bonded to 3 N and 5 C; its own record has a doubt; its sort is unchecked against measurements", "r²SCAN": -0.35, "RPBE": -0.44, "PBEsol": -0.24}]}, {"quantity": "N 1s binding energy from the Fermi level, in eV", "methods_and_checks": ["Plane-wave PAW DFT in VASP 6.6.1, as the difference of total energies with and without a core hole, corrected on a surface for the hole's periodic images. Each functional takes the same structure, which r²SCAN+rVV10 in our DFT code relaxed, mostly from a learned potential's proposal. Each element's binding energies are tied to one measured line, so the functionals' agreement on their size shows little, and it's their changes between members that test them. The runs have a frozen core, and on our test molecules r²SCAN's 2p shifts of Al, Si, P and S were on average 6 to 7% larger than all-electron PySCF's, by up to 0.6 eV, and some metals' were off by as large a share or more. A small shift whose initial- and final-state parts nearly cancel can be off by a larger one. A member with unlike atoms of an element gives the sort that its note names. Unless the quantity names an element, that atom can be of another element from one member to the next, as the one that binds comes first. Outside metals each face has its own zero, its vacuum level, so a change of binding energy between faces includes that of their potentials, and spectra wouldn't show it as it stands. Members can differ in their site and coverage, and their own records have the known errors."], "members": [{"member": "bare C54-TiSi₂(001)", "note": "1s of N in ZrCp(NMe2)3, bonded to 2 C and Zr, and to Ti of the surface; its sort is unchecked against measurements", "r²SCAN": 398.81, "RPBE": 398.77, "PBEsol": 398.93}, {"member": "bare CoSi₂(111), ending in a Si–Co–Si trilayer", "note": "1s of N in ZrCp(NMe2)3, bonded to 2 C and Zr, and to Si of the surface; its own record has a doubt; its sort is unchecked against measurements", "r²SCAN": 398.84, "RPBE": 398.88, "PBEsol": 399.03}, {"member": "bare NiSi(010), in the setting Pnma, whose b is the shortest axis", "note": "1s of N in ZrCp(NMe2)3, bonded to 2 C and Zr, and to Si of the surface; its own record has a doubt; its sort is unchecked against measurements", "r²SCAN": 398.94, "RPBE": 398.92, "PBEsol": 399.08}, {"member": "bare RuAl(110)", "note": "1s of N in ZrCp(NMe2)3, bonded to 2 C and Zr, and to Al of the surface; its own record has a doubt; its sort is unchecked against measurements", "r²SCAN": 398.42, "RPBE": 398.43, "PBEsol": 398.56}], "agreement": {"margin": 0.1, "all methods": {"on_each_member's_sign": {"agree": 4, "disagree": 0}, "on_each_pair's_order": {"agree": 4, "disagree": 0, "too_close_to_tell": 2}}, "RPBE against r²SCAN": {"on_each_member's_sign": {"agree": 4, "disagree": 0}, "on_each_pair's_order": {"agree": 4, "disagree": 0, "too_close_to_tell": 2}, "mean_difference": -0.0025, "mean_absolute_difference_as_percent_of_the_mean_size": 0.0, "mean_absolute_difference_in_changes_between_members_as_percent_of_their_mean_size": 17.0}, "PBEsol against r²SCAN": {"on_each_member's_sign": {"agree": 4, "disagree": 0}, "on_each_pair's_order": {"agree": 4, "disagree": 0, "too_close_to_tell": 2}, "mean_difference": 0.147, "mean_absolute_difference_as_percent_of_the_mean_size": 0.0, "mean_absolute_difference_in_changes_between_members_as_percent_of_their_mean_size": 13.2}}}, {"quantity": "shift from free ZrCp(NMe2)3's N bonded to 2 C and Zr, in eV", "methods_and_checks": ["Plane-wave PAW DFT in VASP 6.6.1, as the difference of total energies with and without a core hole, corrected on a surface for the hole's periodic images. Each functional takes the same structure, which r²SCAN+rVV10 in our DFT code relaxed, mostly from a learned potential's proposal. Each element's binding energies are tied to one measured line, so the functionals' agreement on their size shows little, and it's their changes between members that test them. The runs have a frozen core, and on our test molecules r²SCAN's 2p shifts of Al, Si, P and S were on average 6 to 7% larger than all-electron PySCF's, by up to 0.6 eV, and some metals' were off by as large a share or more. A small shift whose initial- and final-state parts nearly cancel can be off by a larger one. A member with unlike atoms of an element gives the sort that its note names. Unless the quantity names an element, that atom can be of another element from one member to the next, as the one that binds comes first. Outside metals each face has its own zero, its vacuum level, so a change of binding energy between faces includes that of their potentials, and spectra wouldn't show it as it stands. Members can differ in their site and coverage, and their own records have the known errors."], "members": [{"member": "bare C54-TiSi₂(001)", "note": "1s of N in ZrCp(NMe2)3, bonded to 2 C and Zr, and to Ti of the surface; counted from free ZrCp(NMe2)3's N bonded to 2 C and Zr (the mean of 3 such atoms, at 402.79 eV in r²SCAN, which lie from 402.59 to 402.92); its sort is unchecked against measurements", "r²SCAN": -0.23, "RPBE": -0.31, "PBEsol": -0.22}, {"member": "bare CoSi₂(111), ending in a Si–Co–Si trilayer", "note": "1s of N in ZrCp(NMe2)3, bonded to 2 C and Zr, and to Si of the surface; counted from free ZrCp(NMe2)3's N bonded to 2 C and Zr (the mean of 3 such atoms, at 402.79 eV in r²SCAN, which lie from 402.59 to 402.92); its own record has a doubt; its sort is unchecked against measurements", "r²SCAN": 1.34, "RPBE": 1.2, "PBEsol": 1.24}, {"member": "bare NiSi(010), in the setting Pnma, whose b is the shortest axis", "note": "1s of N in ZrCp(NMe2)3, bonded to 2 C and Zr, and to Si of the surface; counted from free ZrCp(NMe2)3's N bonded to 2 C and Zr (the mean of 3 such atoms, at 402.79 eV in r²SCAN, which lie from 402.59 to 402.92); its own record has a doubt; its sort is unchecked against measurements", "r²SCAN": 0.86, "RPBE": 0.72, "PBEsol": 0.82}, {"member": "bare RuAl(110)", "note": "1s of N in ZrCp(NMe2)3, bonded to 2 C and Zr, and to Al of the surface; counted from free ZrCp(NMe2)3's N bonded to 2 C and Zr (the mean of 3 such atoms, at 402.79 eV in r²SCAN, which lie from 402.59 to 402.92); its own record has a doubt; its sort is unchecked against measurements", "RPBE": 0.26}]}, {"quantity": "C 1s binding energy from the Fermi level, in eV", "methods_and_checks": ["Plane-wave PAW DFT in VASP 6.6.1, as the difference of total energies with and without a core hole, corrected on a surface for the hole's periodic images. Each functional takes the same structure, which r²SCAN+rVV10 in our DFT code relaxed, mostly from a learned potential's proposal. Each element's binding energies are tied to one measured line, so the functionals' agreement on their size shows little, and it's their changes between members that test them. The runs have a frozen core, and on our test molecules r²SCAN's 2p shifts of Al, Si, P and S were on average 6 to 7% larger than all-electron PySCF's, by up to 0.6 eV, and some metals' were off by as large a share or more. A small shift whose initial- and final-state parts nearly cancel can be off by a larger one. A member with unlike atoms of an element gives the sort that its note names. Unless the quantity names an element, that atom can be of another element from one member to the next, as the one that binds comes first. Outside metals each face has its own zero, its vacuum level, so a change of binding energy between faces includes that of their potentials, and spectra wouldn't show it as it stands. Members can differ in their site and coverage, and their own records have the known errors."], "members": [{"member": "bare C54-TiSi₂(001)", "note": "1s of C in ZrCp(NMe2)3, bonded to 3 H and N; its sort is unchecked against measurements", "r²SCAN": 285.93, "RPBE": 285.85, "PBEsol": 285.81}, {"member": "bare CoSi₂(111), ending in a Si–Co–Si trilayer", "note": "1s of C in ZrCp(NMe2)3, bonded to 3 H and N; its own record has a doubt; its sort is unchecked against measurements", "r²SCAN": 285.37, "RPBE": 285.37, "PBEsol": 285.35}, {"member": "bare NiSi(010), in the setting Pnma, whose b is the shortest axis", "note": "1s of C in ZrCp(NMe2)3, bonded to 3 H and N; its own record has a doubt; its sort is unchecked against measurements", "r²SCAN": 286.09, "RPBE": 286.09, "PBEsol": 286.06}, {"member": "bare RuAl(110)", "note": "1s of C in ZrCp(NMe2)3, bonded to 3 H and N; its own record has a doubt; its sort is unchecked against measurements", "r²SCAN": 285.53, "RPBE": 285.47, "PBEsol": 285.45}], "agreement": {"margin": 0.1, "all methods": {"on_each_member's_sign": {"agree": 4, "disagree": 0}, "on_each_pair's_order": {"agree": 5, "disagree": 0, "too_close_to_tell": 1}}, "RPBE against r²SCAN": {"on_each_member's_sign": {"agree": 4, "disagree": 0}, "on_each_pair's_order": {"agree": 5, "disagree": 0, "too_close_to_tell": 1}, "mean_difference": -0.035, "mean_absolute_difference_as_percent_of_the_mean_size": 0.0, "mean_absolute_difference_in_changes_between_members_as_percent_of_their_mean_size": 11.7}, "PBEsol against r²SCAN": {"on_each_member's_sign": {"agree": 4, "disagree": 0}, "on_each_pair's_order": {"agree": 5, "disagree": 0, "too_close_to_tell": 1}, "mean_difference": -0.0625, "mean_absolute_difference_as_percent_of_the_mean_size": 0.0, "mean_absolute_difference_in_changes_between_members_as_percent_of_their_mean_size": 13.7}}}, {"quantity": "shift from free ZrCp(NMe2)3's C bonded to 3 H and N, in eV", "methods_and_checks": ["Plane-wave PAW DFT in VASP 6.6.1, as the difference of total energies with and without a core hole, corrected on a surface for the hole's periodic images. Each functional takes the same structure, which r²SCAN+rVV10 in our DFT code relaxed, mostly from a learned potential's proposal. Each element's binding energies are tied to one measured line, so the functionals' agreement on their size shows little, and it's their changes between members that test them. The runs have a frozen core, and on our test molecules r²SCAN's 2p shifts of Al, Si, P and S were on average 6 to 7% larger than all-electron PySCF's, by up to 0.6 eV, and some metals' were off by as large a share or more. A small shift whose initial- and final-state parts nearly cancel can be off by a larger one. A member with unlike atoms of an element gives the sort that its note names. Unless the quantity names an element, that atom can be of another element from one member to the next, as the one that binds comes first. Outside metals each face has its own zero, its vacuum level, so a change of binding energy between faces includes that of their potentials, and spectra wouldn't show it as it stands. Members can differ in their site and coverage, and their own records have the known errors."], "members": [{"member": "bare C54-TiSi₂(001)", "note": "1s of C in ZrCp(NMe2)3, bonded to 3 H and N; counted from free ZrCp(NMe2)3's C bonded to 3 H and N; its sort is unchecked against measurements", "r²SCAN": -1.12, "RPBE": -1.23, "PBEsol": -1.15}, {"member": "bare CoSi₂(111), ending in a Si–Co–Si trilayer", "note": "1s of C in ZrCp(NMe2)3, bonded to 3 H and N; counted from free ZrCp(NMe2)3's C bonded to 3 H and N; its own record has a doubt; its sort is unchecked against measurements", "r²SCAN": -0.15, "RPBE": -0.31, "PBEsol": -0.25}, {"member": "bare NiSi(010), in the setting Pnma, whose b is the shortest axis", "note": "1s of C in ZrCp(NMe2)3, bonded to 3 H and N; counted from free ZrCp(NMe2)3's C bonded to 3 H and N; its own record has a doubt; its sort is unchecked against measurements", "r²SCAN": 0.0, "RPBE": -0.11, "PBEsol": -0.01}, {"member": "bare RuAl(110)", "note": "1s of C in ZrCp(NMe2)3, bonded to 3 H and N; counted from free ZrCp(NMe2)3's C bonded to 3 H and N; its own record has a doubt; its sort is unchecked against measurements", "r²SCAN": -0.54, "RPBE": -0.68, "PBEsol": -0.55}], "agreement": {"margin": 0.1, "all methods": {"on_each_member's_sign": {"agree": 3, "disagree": 0, "too_close_to_tell": 1}, "on_each_pair's_order": {"agree": 6, "disagree": 0}}, "RPBE against r²SCAN": {"on_each_member's_sign": {"agree": 3, "disagree": 0, "too_close_to_tell": 1}, "on_each_pair's_order": {"agree": 6, "disagree": 0}, "mean_difference": -0.13, "mean_absolute_difference_as_percent_of_the_mean_size": 28.7, "mean_absolute_difference_in_changes_between_members_as_percent_of_their_mean_size": 4.8}, "PBEsol against r²SCAN": {"on_each_member's_sign": {"agree": 3, "disagree": 0, "too_close_to_tell": 1}, "on_each_pair's_order": {"agree": 6, "disagree": 0}, "mean_difference": -0.0375, "mean_absolute_difference_as_percent_of_the_mean_size": 8.3, "mean_absolute_difference_in_changes_between_members_as_percent_of_their_mean_size": 7.7}}}, {"quantity": "shift from free ZrCp(NMe2)3's C bonded to H, 2 C and Zr, in eV", "methods_and_checks": ["Plane-wave PAW DFT in VASP 6.6.1, as the difference of total energies with and without a core hole, corrected on a surface for the hole's periodic images. Each functional takes the same structure, which r²SCAN+rVV10 in our DFT code relaxed, mostly from a learned potential's proposal. Each element's binding energies are tied to one measured line, so the functionals' agreement on their size shows little, and it's their changes between members that test them. The runs have a frozen core, and on our test molecules r²SCAN's 2p shifts of Al, Si, P and S were on average 6 to 7% larger than all-electron PySCF's, by up to 0.6 eV, and some metals' were off by as large a share or more. A small shift whose initial- and final-state parts nearly cancel can be off by a larger one. A member with unlike atoms of an element gives the sort that its note names. Unless the quantity names an element, that atom can be of another element from one member to the next, as the one that binds comes first. Outside metals each face has its own zero, its vacuum level, so a change of binding energy between faces includes that of their potentials, and spectra wouldn't show it as it stands. Members can differ in their site and coverage, and their own records have the known errors."], "members": [{"member": "bare C54-TiSi₂(001)", "note": "1s of C in ZrCp(NMe2)3, bonded to H, 2 C and Zr; counted from free ZrCp(NMe2)3's C bonded to H, 2 C and Zr; its own record has a doubt; its sort is unchecked against measurements", "r²SCAN": -0.79, "RPBE": -0.89, "PBEsol": -0.78}, {"member": "bare CoSi₂(111), ending in a Si–Co–Si trilayer", "note": "1s of C in ZrCp(NMe2)3, bonded to H, 2 C and Zr; counted from free ZrCp(NMe2)3's C bonded to H, 2 C and Zr; its own record has a doubt; its sort is unchecked against measurements", "r²SCAN": -0.6, "RPBE": -0.71, "PBEsol": -0.61}, {"member": "bare NiSi(010), in the setting Pnma, whose b is the shortest axis", "note": "1s of C in ZrCp(NMe2)3, bonded to H, 2 C and Zr; counted from free ZrCp(NMe2)3's C bonded to H, 2 C and Zr; its own record has a doubt; its sort is unchecked against measurements", "r²SCAN": -0.26, "PBEsol": -0.26}, {"member": "bare RuAl(110)", "note": "1s of C in ZrCp(NMe2)3, bonded to H, 2 C and Zr; counted from free ZrCp(NMe2)3's C bonded to H, 2 C and Zr; its own record has a doubt; its sort is unchecked against measurements. With a hole in every cell the work function is under 2 eV, so the species probably draws too many electrons.", "r²SCAN": -0.12, "RPBE": -0.26, "PBEsol": -0.12}]}, {"quantity": "shift from the substrate's own line, of a surface atom that the species has changed, in eV", "methods_and_checks": ["Plane-wave PAW DFT in VASP 6.6.1, as the difference of total energies with and without a core hole, corrected on a surface for the hole's periodic images. Each functional takes the same structure, which r²SCAN+rVV10 in our DFT code relaxed, mostly from a learned potential's proposal. Each element's binding energies are tied to one measured line, so the functionals' agreement on their size shows little, and it's their changes between members that test them. The runs have a frozen core, and on our test molecules r²SCAN's 2p shifts of Al, Si, P and S were on average 6 to 7% larger than all-electron PySCF's, by up to 0.6 eV, and some metals' were off by as large a share or more. A small shift whose initial- and final-state parts nearly cancel can be off by a larger one. A member with unlike atoms of an element gives the sort that its note names. Unless the quantity names an element, that atom can be of another element from one member to the next, as the one that binds comes first. Outside metals each face has its own zero, its vacuum level, so a change of binding energy between faces includes that of their potentials, and spectra wouldn't show it as it stands. Members can differ in their site and coverage, and their own records have the known errors."], "members": [{"member": "bare C54-TiSi₂(001)", "note": "2p3/2 of surface Ti bonded to 7 Si, and to N of the species; its sort is unchecked against measurements", "r²SCAN": 0.78, "RPBE": 0.72, "PBEsol": 0.72}, {"member": "bare CoSi₂(111), ending in a Si–Co–Si trilayer", "note": "2p3/2 of surface Co bonded to 7 Si, and to Zr of the species; its own record has a doubt; its sort is unchecked against measurements", "r²SCAN": -0.17, "RPBE": -0.17, "PBEsol": -0.16}, {"member": "bare NiSi(010), in the setting Pnma, whose b is the shortest axis", "note": "2p3/2 of surface Ni bonded to 4 Si, and to Zr of the species; its own record has a doubt; its sort is unchecked against measurements", "r²SCAN": -0.76, "RPBE": -0.73, "PBEsol": -0.73}, {"member": "bare RuAl(110)", "note": "3d5/2 of surface Ru bonded to 6 Al and 4 Ru, and to N of the species; its own record has a doubt; its sort is unchecked against measurements", "r²SCAN": 0.3, "RPBE": 0.28, "PBEsol": 0.29}], "agreement": {"margin": 0.1, "all methods": {"on_each_member's_sign": {"agree": 4, "disagree": 0}, "on_each_pair's_order": {"agree": 6, "disagree": 0}}, "RPBE against r²SCAN": {"on_each_member's_sign": {"agree": 4, "disagree": 0}, "on_each_pair's_order": {"agree": 6, "disagree": 0}, "mean_difference": -0.0125, "mean_absolute_difference_as_percent_of_the_mean_size": 5.5, "mean_absolute_difference_in_changes_between_members_as_percent_of_their_mean_size": 5.7}, "PBEsol against r²SCAN": {"on_each_member's_sign": {"agree": 4, "disagree": 0}, "on_each_pair's_order": {"agree": 6, "disagree": 0}, "mean_difference": -0.0075, "mean_absolute_difference_as_percent_of_the_mean_size": 5.5, "mean_absolute_difference_in_changes_between_members_as_percent_of_their_mean_size": 5.7}}}]}